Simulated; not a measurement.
{"material": "amorphous Zr₉₅Lu₅ oxide", "family": "amorphous high-κ oxides", "design": {"base": "Zr", "second": "Lu", "second_percent": 5, "third": null, "third_percent": 0, "fourth": null, "fourth_percent": 0, "nitrogen": 0}, "nominal_atomic_percent": {"Lu": 1.68, "O": 66.39, "Zr": 31.93}, "method": "One cell of this glass, which learned potentials quenched from the melt and DFT then relaxed. One cell's values scatter about the glass's. Springs kept the hot anions from pairing. So fast a quench leaves more disorder than a real glass has, and the composition may really crystallise or unmix. VASP then calculated the cells in r²SCAN+rVV10 at one k-point, without spin. A cell counts as relaxed if no force is over 0.15 eV/Å. A learned potential proposes how the ions follow a strain or a field, and directions in which it slides are pinned. That can leave one cell's modulus a fifth too high. The moduli are Voigt's averages, an upper bound. Neighbours are counted within 1.32 times the cation's usual distance to its three nearest anions, and their means are over the cations. The mean bond length averages each kind of bond's median. The formation energy is from the elements' crystals and molecules, whose runs had their own cutoff and k-meshes, with no correction. The electrons' responses are plain r²SCAN's. The spectrum is of independent electrons on a finer mesh, with the empty bands raised by HSE06's shift. Tauc's line is fitted where α is 30,000 to 200,000 per cm, and no gap is given where it ends well below the cells' lowest transitions. The index is at 633 nm, from ε∞ in a finite field, with that spectrum's dispersion.", "check_against_measurements": {"summary": "Against measurements on dense films and bulk glasses of oxides and oxynitrides, this method's mean error, and its root-mean-square error in a change, were: density 1% low and 5% (45 cases); Young's modulus 18% low and 21% (29 cases); index 1% high and 3% (34 cases); dielectric constant κ 3% low and 37% (76 cases); Tauc gap 13% low and 23% (31 cases, and 1 with no value). Over amorphous materials of all sorts, they were 1% high and 2% for 50 bond lengths, and 1% high and 13% for 53 coordination numbers. No formation energy or thermal conductivity was compared.", "properties": {"density": {"bar": "met", "least_change_taken_as_resolved": "12%"}, "Young's modulus": {"bar": "missed, with an error in a change of 21% (23% among films), against a bar of 11% and 64% for predicting no change", "least_change_taken_as_resolved": "26%"}, "refractive index": {"bar": "missed, with an error in a change of 4.1% among films, against a bar of 3.5% and 19% for predicting no change", "least_change_taken_as_resolved": "7%"}, "dielectric constant κ": {"bar": "missed, with an error in a change of 37% (45% among films), against a bar of 15% and 90% for predicting no change", "least_change_taken_as_resolved": "57%"}, "Tauc gap": {"bar": "missed, with an error in a change of 23%, against a bar of 9% and 39% for predicting no change", "least_change_taken_as_resolved": "26%"}, "mean bond length": {"bar": "missed, with an error in a change of 2.7% among films, against a bar of 2% and 22% for predicting no change", "least_change_taken_as_resolved": "4%"}, "mean coordination number": {"bar": "missed, with an error in a change of 13% (15% among films), against a bar of 10% and 69% for predicting no change", "least_change_taken_as_resolved": "17%"}}}, "known_limit": "In the comparison with measurements, five of nine films with much La or Zr had a calculated κ of 1.6 to 1.8 times the measured one, though two of LaLuO₃ had a third too little. So a rise in κ that comes from adding either may not be real.", "atoms_in_the_cell": {"Lu": 2, "O": 67, "Zr": 32}, "density_g_per_cm3": 5.607, "youngs_modulus_gpa": 123.12, "mean_coordination": 6.382, "mean_bond_length_angstrom": 2.142, "formation_energy_ev_per_atom": -3.662, "static_dielectric_constant": 20.862, "refractive_index": 2.158, "tauc_gap_ev": 5.178, "bulk_modulus_gpa": 113.229, "shear_modulus_gpa": 46.68, "electronic_dielectric_constant": 4.501, "hse06_gap_between_levels_at_gamma_ev": 4.907, "failures": [], "structure_from_the_learned_potential": {"cubic_cell_side_angstrom": 10.867, "positions_angstrom": {"Lu": [[6.97, 3.936, 3.89], [8.188, 5.819, 9.678]], "O": [[1.231, 10.734, 4.714], [9.199, 4.54, 5.586], [10.396, 6.54, 3.481], [10.487, 7.599, 6.044], [7.426, 6.982, 0.541], [9.562, 4.697, 8.291], [3.874, 0.376, 6.523], [6.403, 10.312, 7.695], [6.557, 9.6, 10.316], [0.204, 9.363, 9.713], [3.144, 5.925, 2.033], [10.236, 1.715, 1.491], [7.177, 1.863, 10.718], [9.132, 4.045, 2.75], [1.685, 2.001, 7.398], [4.821, 1.1, 1.343], [6.139, 5.179, 5.421], [4.45, 3.133, 6.89], [8.502, 7.708, 8.32], [6.581, 9.833, 2.317], [3.552, 5.84, 6.905], [3.346, 4.736, 4.48], [9.84, 7.853, 0.915], [3.141, 9.516, 0.783], [4.655, 1.835, 4.133], [1.047, 4.018, 10.389], [9.682, 10.054, 6.052], [0.539, 7.13, 8.196], [4.189, 9.881, 3.557], [5.441, 7.519, 8.774], [0.998, 10.267, 7.425], [8.735, 10.586, 0.314], [0.876, 10.502, 1.057], [6.416, 10.788, 4.858], [2.04, 6.983, 10.515], [3.158, 5.152, 9.147], [7.174, 2.531, 5.539], [4.818, 2.762, 9.487], [1.264, 4.15, 2.788], [3.197, 3.013, 0.957], [8.122, 8.042, 3.013], [6.938, 4.71, 8.311], [7.832, 8.294, 5.55], [9.899, 2.303, 7.162], [5.27, 7.264, 3.319], [2.367, 1.139, 2.633], [9.464, 4.982, 0.35], [5.175, 4.003, 2.499], [3.101, 8.866, 8.587], [9.676, 2.264, 9.896], [1.532, 7.977, 2.382], [4.79, 4.971, 10.845], [5.348, 8.121, 5.899], [7.074, 4.333, 0.503], [2.221, 2.45, 4.823], [7.26, 5.708, 2.83], [1.201, 4.575, 7.593], [3.983, 0.127, 9.754], [4.839, 7.715, 0.835], [0.912, 5.04, 5.235], [2.906, 7.406, 4.409], [9.265, 10.711, 8.64], [9.901, 9.934, 3.163], [10.359, 1.818, 4.399], [7.069, 1.864, 7.951], [1.528, 1.204, 9.844], [7.285, 2.213, 2.425]], "Zr": [[0.865, 8.411, 0.508], [5.886, 1.21, 6.411], [0.396, 3.114, 8.818], [6.418, 8.779, 4.186], [5.741, 5.95, 1.507], [3.249, 3.233, 3.058], [3.13, 0.419, 4.585], [10.546, 3.763, 4.084], [6.68, 8.351, 7.444], [10.218, 8.922, 7.824], [9.017, 6.124, 1.993], [9.574, 8.459, 4.465], [2.658, 0.216, 8.199], [2.642, 4.949, 0.228], [0.253, 0.538, 2.873], [2.607, 3.787, 6.27], [2.482, 6.929, 8.429], [8.179, 3.423, 7.124], [4.93, 4.387, 8.456], [10.468, 0.402, 10.438], [4.594, 6.306, 5.209], [8.733, 3.009, 0.826], [3.58, 8.255, 2.45], [10.553, 5.707, 6.781], [6.035, 0.805, 2.929], [5.496, 2.964, 0.481], [1.653, 6.157, 3.533], [4.618, 8.968, 10.1], [2.864, 0.744, 0.611], [7.913, 8.949, 1.064], [10.852, 0.772, 6.205], [7.47, 0.371, 9.39]]}}, "structure_relaxed_by_dft": {"cubic_cell_side_angstrom": 10.873, "positions_angstrom": {"Lu": [[7.013, 3.944, 3.907], [8.197, 5.839, 9.68]], "O": [[1.236, 10.735, 4.693], [9.213, 4.508, 5.582], [10.402, 6.57, 3.485], [10.424, 7.584, 6.063], [7.434, 6.993, 0.562], [9.571, 4.696, 8.304], [3.86, 0.371, 6.522], [6.367, 10.313, 7.731], [6.566, 9.599, 10.339], [0.215, 9.36, 9.702], [3.156, 5.943, 2.028], [10.246, 1.707, 1.476], [7.182, 1.867, 10.74], [9.158, 4.052, 2.753], [1.678, 1.984, 7.379], [4.83, 1.115, 1.35], [6.149, 5.189, 5.447], [4.441, 3.126, 6.895], [8.499, 7.71, 8.33], [6.591, 9.86, 2.33], [3.565, 5.821, 6.916], [3.354, 4.729, 4.482], [9.845, 7.856, 0.906], [3.161, 9.541, 0.802], [4.633, 1.83, 4.129], [1.048, 4.029, 10.394], [9.713, 10.062, 6.034], [0.6, 7.144, 8.145], [4.211, 9.856, 3.577], [5.404, 7.511, 8.782], [0.997, 10.262, 7.412], [8.742, 10.596, 0.315], [0.887, 10.507, 1.041], [6.404, 10.806, 4.872], [2.062, 7.009, 10.511], [3.142, 5.142, 9.151], [7.155, 2.533, 5.566], [4.835, 2.775, 9.491], [1.277, 4.16, 2.781], [3.199, 3.012, 0.947], [8.115, 8.057, 3.037], [6.941, 4.704, 8.324], [7.811, 8.349, 5.573], [9.905, 2.293, 7.173], [5.274, 7.249, 3.326], [2.378, 1.125, 2.628], [9.472, 4.988, 0.359], [5.186, 4.007, 2.51], [3.109, 8.907, 8.603], [9.663, 2.263, 9.895], [1.537, 7.96, 2.362], [4.788, 4.98, 10.858], [5.333, 8.113, 5.913], [7.075, 4.347, 0.515], [2.182, 2.45, 4.808], [7.272, 5.724, 2.844], [1.194, 4.544, 7.593], [3.983, 0.145, 9.768], [4.857, 7.723, 0.84], [0.913, 5.055, 5.237], [2.902, 7.406, 4.411], [9.259, 10.701, 8.641], [9.931, 9.91, 3.115], [10.35, 1.803, 4.385], [7.082, 1.855, 7.963], [1.511, 1.219, 9.834], [7.299, 2.224, 2.43]], "Zr": [[0.862, 8.427, 0.505], [5.869, 1.207, 6.433], [0.404, 3.099, 8.83], [6.396, 8.796, 4.191], [5.748, 5.95, 1.515], [3.254, 3.23, 3.059], [3.137, 0.395, 4.575], [10.569, 3.753, 4.089], [6.667, 8.357, 7.456], [10.226, 8.93, 7.816], [9.023, 6.139, 2.002], [9.566, 8.48, 4.476], [2.657, 0.195, 8.198], [2.646, 4.96, 0.224], [0.261, 0.531, 2.861], [2.6, 3.771, 6.27], [2.53, 6.957, 8.428], [8.183, 3.412, 7.146], [4.926, 4.407, 8.455], [10.471, 0.398, 10.433], [4.595, 6.303, 5.209], [8.745, 3.019, 0.83], [3.585, 8.241, 2.437], [10.563, 5.7, 6.793], [6.044, 0.818, 2.934], [5.505, 2.979, 0.486], [1.649, 6.165, 3.528], [4.624, 8.992, 10.127], [2.873, 0.77, 0.601], [7.927, 8.961, 1.082], [0.003, 0.791, 6.199], [7.474, 0.382, 9.407]]}}, "run_times": ["melt and quench on the learned potential PET-MAD-S 1.6 (with VASP's single points, to correct its pressure), 6 runs (99 to 101 atoms): 3,101 to 10,589 s each on 4 vCPUs (AMD EPYC, Intel Xeon).", "r²SCAN+rVV10 relaxation in VASP, 6 runs (99 to 101 atoms): 730 to 2,190 s each on 16 vCPUs (AMD EPYC, Intel Xeon).", "r²SCAN response to a field in VASP, 4 runs (101 atoms): 1,786 to 3,757 s each on 16 vCPUs (AMD EPYC, Intel Xeon).", "r²SCAN+rVV10 force constants in VASP, 4 runs (101 atoms): 625 to 1,083 s each on 16 vCPUs (AMD EPYC, Intel Xeon).", "r²SCAN+rVV10 elastic constants in VASP, 6 runs (99 to 101 atoms): 938 to 2,087 s each on 16 vCPUs (AMD EPYC, Intel Xeon).", "HSE06 levels in VASP, 4 runs (101 atoms): 152 to 342 s each on 16 vCPUs (AMD EPYC).", "r²SCAN optical spectrum in VASP, 4 runs (101 atoms): 437 to 1,288 s each on 16 vCPUs (AMD EPYC, Intel Xeon)."]}